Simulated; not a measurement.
{"formula": "Pd2Sn", "space_group": "Pnma", "property": "electron–phonon coupling and superconductivity", "method": {"name": "Harmonic phonons and their coupling to the electrons by linear response in r²SCAN, without spin–orbit coupling, and then the isotropic Eliashberg equations, with an assumed μ* of 0.13, the conventional value (arXiv:cond-mat/9604124), which we take at the phonons' root mean square energy", "program": "dft", "known_error": "In our tests on 39 superconductors it gave 0.3 to 5.5 times the measured transition temperature, and typically 1.3 times, on 20 its λ was typically 1.5 times the value inferred from experiment, and a few metals that hardly superconduct, or don't, got transitions of up to 12 K."}, "notes": ["The mesh of phonons stands for a supercell 12 Å wide. The electrons' smearing of 0.4 eV, with which the phonons were calculated, can hide a weak charge-density wave. For the sums over the Fermi surface, the phonons and their coupling were interpolated onto a much denser mesh.", "A transition temperature of zero means that none was found down to 0.1 K."], "structure": {"cell": {"a": 5.701, "b": 4.335, "c": 8.16}, "sites": [["Pd", "4c", 0.0479, 0.25, 0.2079], ["Pd", "4c", 0.1718, 0.25, 0.5603], ["Sn", "4c", 0.205, 0.25, 0.8881]], "relaxed_in": "r²SCAN", "starting_structure": "a calculated one from the Materials Project"}, "values": {"electron_phonon_coupling_lambda": 0.37, "lambda_by_the_element_that_moves": {"Pd": 0.25, "Sn": 0.12}, "three_lowest_branches_share_of_lambda_percent": 31, "most_strongly_coupled_share_of_the_zone_that_gives_half_of_lambda_percent": 43, "superconducting_temperature_K": 0.0, "superconducting_temperature_at_other_mu_star_K": {"0.10": 0.22, "0.16": 0}, "superconducting_temperature_anisotropic_K": 0.0, "sommerfeld_coefficient_with_phonon_enhancement_mJ_per_K2_per_mol_of_formula_units": 3.5, "states_of_both_spins_at_fermi_level_per_eV_per_atom": 0.36, "plasma_energy_eV": 5.0, "root_mean_square_fermi_speed_1e6_m_per_s": 0.66, "coupling_weighted_logarithmic_mean_phonon_energy_meV": 8.5, "coupling_weighted_root_mean_square_phonon_energy_meV": 11, "lambda_times_mean_square_phonon_energy_meV2": 48, "phonon_energy_below_which_half_of_lambda_lies_meV": 8.9, "highest_phonon_energy_meV": 25}, "measured": ["Measured: superconducting temperature 0.41 K (C37)."], "ground_state": {"method": "r²SCAN", "program": "dft", "energy_above_hull_meV_per_atom": 0, "magnetic_order": "none"}, "notes_on_the_results": {"notes": ["With an eighth of the points on the mesh for the Fermi surface, λ comes out 1% higher. The full mesh's density of states is within 3% of the converged one. The phonons' own mesh wasn't refined. At q = (0, 0, 0.5), q = (0, 0.5, 0.5), q = (0.5, 0, 0.5) and q = (0.5, 0.5, 0.5) in the reciprocal axes of the cell that is given, where a distortion would double the primitive cell, the phonons are merely interpolated, so an instability there could be missed."]}, "run_times": {"this_property": ["r²SCAN single point (12 atoms, 48 k-points): 12 s on 4 vCPUs (Intel Xeon).", "r²SCAN single point (12 atoms, 450 k-points): 24 s on 16 vCPUs (Intel Xeon).", "r²SCAN relaxation (12 atoms, 210 k-points, 5 steps): 6 s on 16 vCPUs (AMD EPYC).", "r²SCAN DFPT electron–phonon coupling with its ground state, Boltzmann resistivity and Eliashberg equations (12 atoms, 216 k-points, 8-point q-mesh, 4,096-point fine k- and q-mesh): 65 min on 60 vCPUs (Intel Xeon).", "Together these used 65 vCPU-hours."]}}